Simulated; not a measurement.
{"formula": "Rb2NbI6", "space_group": "C2/m", "property": "orbital make-up of the electronic states", "method": {"name": "r²SCAN+rVV10, with Löwdin's projections of the states", "program": "our DFT code", "known_error": "In our tests on 61 crystals, our DFT code and VASP agreed within 0.05 eV on a centre and 1 point on a share nine times in ten, but another choice of orbitals often changes a share by 10 to 60% of itself, and typically moves a centre by 0.1 eV, or by 0.3 for an early metal's d and 0.7 for a metal's p."}, "notes": ["Our DFT code projects the states on free atoms' orbitals, made orthogonal by Löwdin's method, and our own script averages over energy, so counts and shares are approximate.", "A shell's centre is the mean energy of the middle 80% of its filled states, over all its element's atoms, and its marks are the means around their 10% and 90% points. Its count includes its share of the bonds, so a formally empty shell has one too.", "Energies are from the valence-band top, and states are counted down to −17 eV. A shell may have gaps between its marks, so its centre is a mean and needn't be a level. Weight in a distant band can pull a mark far out, and the centre too.", "The shares of the highest filled and the lowest empty state are means over any states that are degenerate with them. Those within 0.3 eV can differ, since a flatter band nearby can outweigh that state.", "The rest of the states lies in shells that aren't named, such as most elements' outer s, or in no orbital, as between the atoms. Most metals' empty p shells aren't projected on, so their neighbours' counts and shares take in part of that weight.", "These states are calculated without spin–orbit coupling, which would split I 5p and Rb 4p.", "The remaining notes are on the crystal's structure and ground state.", "Without a U, the gap in r²SCAN+rVV10 of a compound with moments on an open d shell can be several times too narrow.", "r²SCAN+rVV10 can choose the wrong magnetic order, or give one to a crystal that really has none."], "caution": "The crystal's structure or ground state is in some doubt; see the notes after the results.", "values": {"filled_shells": {"Rb 4p": {"electrons_per_atom": 6.0, "centre_eV": -11.05, "lower_mark_eV": -11.1, "upper_mark_eV": -11.0}, "Nb 4d": {"electrons_per_atom": 3.9, "centre_eV": -2.93, "lower_mark_eV": null, "upper_mark_eV": -0.2}, "I 5p": {"electrons_per_atom": 5.4, "centre_eV": -2.39, "lower_mark_eV": -3.8, "upper_mark_eV": -1.2}}, "shares_within_0.3_eV_of_the_valence_band_top_percent": {"Nb 4d": 65, "I 5p": 31, "the rest": 4}, "shares_within_0.3_eV_of_the_conduction_band_bottom_percent": {"Nb 4d": 72, "I 5p": 25, "the rest": 4}, "shares_of_the_highest_filled_state_percent": {"Nb 4d": 63, "I 5p": 35, "the rest": 2}, "shares_of_the_lowest_empty_state_percent": {"Nb 4d": 77, "I 5p": 17, "the rest": 6}}, "structure": {"cell": {"a": 13.298, "b": 8.225, "c": 8.548, "beta": 128.71}, "sites": [["Rb", "4i", 0.2475, 0, 0.7292], ["Nb", "2a", 0, 0, 0], ["I", "4i", 0.2628, 0, 0.3116], ["I", "8j", 0.0343, 0.2414, 0.8013]], "relaxed_in": "r²SCAN+rVV10", "starting_structure": "a calculated one, made by putting other elements into a structure from the Materials Project or the Crystallography Open Database and relaxing it with the learned potential PET-OMat"}, "ground_state": {"method": "r²SCAN+rVV10", "program": "our DFT code", "energy_above_hull_meV_per_atom": 0, "magnetic_order": "antiferromagnetic", "kind_of_order_is_decided_in_this_method": false}, "notes_on_the_results": {"notes": ["Part of Nb 4d lies far down, among the s bands, which pull its lower mark down to −6.8 eV, so that isn't given as a value.", "The highest energy at which Rb 4p holds most of the states is −10.98 eV, and the next band begins 6.15 eV above that.", "The remaining notes are on the crystal's structure and ground state.", "The crystal's relaxation began in space group Fm-3m with 9 atoms in the primitive cell, and didn't keep that symmetry.", "The magnetic order is undecided, since the lowest states are too close to rank with confidence.", "The gap depends on the order: in r²SCAN+rVV10 and on the same k-points, another state, with a net moment of 1.0 μB per formula unit, has a gap that is 0.18 eV narrower.", "The ground state's band edges weren't searched for again with spin–orbit coupling, so its gap with that may be too wide."]}, "run_times": {"this_property": ["Our DFT code, r²SCAN+rVV10 single point with density of states (36 atoms, 48 k-points, 245-point k-mesh for the density of states, spin-polarised): 23 min on 16 vCPUs (Intel Xeon)."]}}